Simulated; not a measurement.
{"formula": "K2TlAcO4", "space_group": "P2/m", "property": "Bader charges", "method": {"name": "r²SCAN, with Bader's analysis of the density", "program": "our DFT code", "known_error": "In our tests on over 100 crystals, our DFT code's and VASP's mean charges of an element differed by 0.01 e in the median, and by about 0.3 e at most, in perchlorates, where our DFT code's match a calculation with all the electrons."}, "notes": ["Sites are numbered by element in the order of the structure's list, and are given only where an element's atoms differ by 0.05 e or more.", "A Bader charge is not an oxidation state: in a salt it's usually smaller, and in an alloy it also counts how the atoms share the space.", "Our own script averages the atoms' charges, and gives any maximum of the density on a bond between two like atoms of a non-metal or metalloid to those atoms.", "The values leave out spin–orbit coupling.", "The remaining notes are on the crystal's structure and ground state.", "With spin–orbit coupling a gap in r²SCAN is usually too narrow, so it needn't be nearer the real one than the gap without."], "values": {"mean_charges_e": {"K": 0.82, "Tl": 1.41, "Ac": 2.19, "O": -1.31}, "charges_of_unlike_sites_e": {"O1": -1.26, "O2": -1.35}, "mean_basin_volumes_Å3": {"K": 19.3, "Tl": 18.0, "Ac": 21.6, "O": 16.3}}, "structure": {"cell": {"a": 6.168, "b": 3.701, "c": 6.633, "beta": 108.88}, "sites": [["K", "1a", 0, 0, 0], ["K", "1e", 0.5, 0.5, 0], ["Tl", "1f", 0, 0.5, 0.5], ["Ac", "1g", 0.5, 0, 0.5], ["O", "2m", 0.2181, 0, 0.7024], ["O", "2n", 0.2516, 0.5, 0.2974]], "relaxed_in": "r²SCAN", "starting_structure": "a calculated one from the Alexandria database"}, "ground_state": {"method": "r²SCAN", "program": "our DFT code", "energy_above_hull_meV_per_atom": 62, "magnetic_order": "none"}, "notes_on_the_results": {"notes": ["The remaining notes are on the crystal's structure and ground state.", "At its size, the gap in r²SCAN is typically 20 to 40% too narrow, by our tests, and can be under half the real one."]}, "run_times": {"this_property": ["Our DFT code, r²SCAN single point with Bader charges (8 atoms, 270 k-points): 25 s on 4 vCPUs (Intel Xeon)."]}}